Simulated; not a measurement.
{"formula": "Sc6IrSe2", "space_group": "P-62m", "property": "plasma frequency and Fermi velocity", "method": {"name": "r²SCAN", "program": "The DFT code and BoltzTraP2 26.3.1", "known_error": "In our tests on 28 metals, its plasma frequencies missed the measured ones by 13% in the median and were mostly too high, most of all in the magnets Fe and FeSn, at 1.7 and 2.6 times the measured."}, "notes": ["BoltzTraP2 interpolated the bands from 648 irreducible k-points. The sums over the Fermi surface are at 300 K, without spin–orbit coupling. The plasma frequency is Drude's, unscreened. All electrons are taken to have one mean free path λ, which isn't calculated. Correlations that make electrons heavier are left out."], "values": {"plasma_frequency_eV": 1.82, "rms_fermi_velocity_1e5_m_per_s": 1.64, "resistivity_times_mean_free_path_1e-16_ohm_m2": 27.4, "lowest_plasma_frequency_eV": 1.38, "highest_plasma_frequency_eV": 2.47, "resistivity_times_mean_free_path_along_best_axis_1e-16_ohm_m2": 17.1, "resistivity_times_mean_free_path_along_worst_axis_1e-16_ohm_m2": 39.3}, "structure": {"cell": {"a": 7.46, "c": 3.748}, "sites": [["Sc", "3f", 0.397, 0, 0], ["Sc", "3g", 0.7488, 0, 0.5], ["Ir", "1a", 0, 0, 0], ["Se", "2d", "1/3", "2/3", 0.5]], "relaxed_in": "r²SCAN", "starting_structure": "a calculated one from the Open Quantum Materials Database"}, "ground_state": {"method": "r²SCAN", "program": "dft", "energy_above_hull_meV_per_atom": 96, "magnetic_order": "none"}, "notes_on_the_results": {"notes": ["The plasma frequency is 1.38 eV in the ab plane and 2.47 along c, with a root mean square of 1.82. On their own k-mesh, these sums have 0.94 states per eV and atom at the Fermi level.", "The resistivity times λ is 39.3 × 10⁻¹⁶ Ω m² in the ab plane and 17.1 along c, with a harmonic mean of 27.4."]}, "run_times": {"this_property": ["r²SCAN single point with band energies (9 atoms, 297 k-points, bands at 56 k-points): 19 s on 4 vCPUs (AMD EPYC).", "r²SCAN single point with band energies, 6 runs (9 atoms, 297 k-points): from 11 s (bands at 120 k-points) to 31 s (bands at 320 k-points) on 16 vCPUs (AMD EPYC), summing to 2.3 min.", "BoltzTraP2, band interpolation and Boltzmann transport, 4 runs (9 atoms, 7 bands): from 4 s (56 irreducible k-points) to 10 s (648 irreducible k-points) on 4 vCPUs (AMD EPYC), summing to 25 s.", "Together these used 40 vCPU-minutes."]}}